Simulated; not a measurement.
{"formula": "NaSr3MoO6", "space_group": "C2/c", "property": "magnetic ordering temperature, exchange couplings and magnons", "method": {"name": "r²SCAN+U (U = 2.7 eV on Mo) fit to collinear orders' energies, with a classical Monte Carlo", "program": "The DFT code and UppASD 6.0.2", "known_error": "On oxides and fluorides with a U it was mostly too low, and came within a quarter of the measured ordering temperature for 7 of 9 in our first test but only 1 of 11 in a second, where it gave 0.1 to 2 times the measured one, and it was far too high for a ferromagnetic iodide."}, "notes": ["The couplings are from the energies of collinear orders, with the relaxed crystal held. 14 runs were made, in cells of up to 44 atoms. The k-meshes have 27 to 54 points.", "The Curie–Weiss temperature is much rougher than an ordering temperature, and can have the wrong sign where couplings compete.", "A coupling's neighbours are the number of such pairs that an atom of its first site has, on average.", "With the same couplings, quantum spins S would have mean-field and Curie–Weiss temperatures (S + 1)/S times as large as these classical ones.", "With a U the couplings and magnons may still be too strong. Classical spins order too low, which can hide that in the temperature.", "The remaining notes are on the crystal's structure and ground state.", "The gap in r²SCAN+U may be too narrow, but a U on Mo or W can also open a gap in a crystal that is really a metal.", "r²SCAN+U can choose the wrong magnetic order, or give one to a crystal that really has none.", "A U can give moments to a compound with one d electron that really has none, as it does the metal SrVO₃, and VO₂, whose ions really pair.", "With a U, an order of the d orbitals can distort a crystal far more than it really does."], "structure": {"cell": {"a": 9.427, "b": 9.78, "c": 6.838, "beta": 91.17}, "sites": [["Na", "4e", 0, 0.7482, 0.25], ["Sr", "4e", 0, 0.3982, 0.25], ["Sr", "8f", 0.1824, 0.0746, 0.3974], ["Mo", "4c", 0.25, 0.25, 0], ["O", "8f", 0.0781, 0.1496, 0.0556], ["O", "8f", 0.1374, 0.4168, 0.9237], ["O", "8f", 0.2393, 0.1851, 0.7188]], "relaxed_in": "r²SCAN+U (U = 2.7 eV on Mo)", "starting_structure": "a guess, made by putting other elements into another crystal's structure, and relaxing or resizing it with learned potentials"}, "values": {"curie_temperature_K": 7.5, "mean_field_temperature_K": 9.7, "curie_weiss_temperature_K": 9.7, "model_keeps_the_order": true, "magnon_bandwidth_meV": 8.5, "spin_wave_stiffness_meV_Å2": 30, "exchange_stiffness_pJ_per_m": 0.08, "mean_spins_with_what_they_induce_μB": {"Mo": 1.0}, "chief_couplings": [{"pair": "Mo–Mo", "distance_Å": 5.77, "neighbours": 2, "J_meV": 0.4}, {"pair": "Mo–Mo", "distance_Å": 5.88, "neighbours": 2, "J_meV": 0.15}, {"pair": "Mo–Mo", "distance_Å": 5.97, "neighbours": 4, "J_meV": 0.26}, {"pair": "Mo–Mo", "distance_Å": 6.79, "neighbours": 2, "J_meV": 0.07}, {"pair": "Mo–Mo", "distance_Å": 6.79, "neighbours": 2, "J_meV": 0.05}, {"pair": "Mo–Mo", "distance_Å": 6.84, "neighbours": 2, "J_meV": 0.06}]}, "ground_state": {"method": "r²SCAN+U", "program": "dft", "energy_above_hull_meV_per_atom": 0, "magnetic_order": "ferromagnetic"}, "notes_on_the_results": {"notes": ["They are fitted to E = −Σ J e·e over pairs of unit vectors, so a positive J favours parallel spins. There are 6 couplings, out to 6.8 Å, which take in those of longer bonds. The fit misses the energies by 0.01 meV per spin, where those energies span 2.1 meV per spin.", "All of one atom's couplings add up to: Mo +2.49 meV.", "In the model this order is stable against every small turn, so no spiral, canting or other order lies lower.", "The magnons are from linear spin-wave theory without anisotropy. Their stiffness is the geometric mean of three principal values that run from 23 to 37 meV Å².", "The remaining notes are on the crystal's structure and ground state.", "The crystal's relaxation began in space group R-3c with 22 atoms in the primitive cell, and didn't keep that symmetry."]}, "run_times": {"this_property": ["r²SCAN+U single point, 14 runs (spin-polarised): from 11 s (44 atoms, 3×3×3 k-mesh) to 66 s (44 atoms, 36 k-points) on 16 vCPUs, summing to 7.8 min.", "UppASD, classical Heisenberg Monte Carlo temperature scan with the model's ground state and spin waves (2 spins and 14 couplings per cell, supercells of some thousands of spins): 18 s on 16 vCPUs (AMD EPYC).", "Together these used 2.2 vCPU-hours."]}}